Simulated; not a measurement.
{"formula": "FeInGaF6", "space_group": "C2", "property": "dielectric response", "method": {"name": "r²SCAN+U (U = 2.5 eV on Fe) finite displacements for the vibrations and the Born charges, by forces and Berry phases, and HSE06 perturbation theory for the electronic permittivity, at 0 K, in its magnetic order", "program": "dft", "known_error": "In our tests of this method on magnetic insulators in which HSE06 gave a value, most of them with a U, the electronic permittivity was typically 5% from the measured one (12 crystals, whose mean errors reached 10%), and the static one typically 7% (15, many measured at room temperature, whose mean errors reached 21%)."}, "notes": ["Perturbation theory here doesn't take r²SCAN with spin, so the electronic permittivity is HSE06's, on the same structure.", "The indices and the reflectance, at normal incidence, hold well below the gap and above the vibrations, and the polarisability is by Clausius and Mossotti's relation. A single permittivity is a mean over directions, and the single index and the reflectance follow from the mean electronic permittivity. The principal indices are listed lowest first, and the birefringence is their spread.", "Tensors have x along a and y in the plane of a and b, and a Born tensor is that of the atom at its site's listed position, with a row for each direction of the field. An element's sites are numbered in the structure's order.", "The listed frequencies are harmonic, at Γ and transverse, with each degenerate set given once. Stability away from Γ wasn't calculated.", "The static permittivity is for a cell that keeps its shape, so it leaves out any part from a piezoelectric strain.", "The remaining notes are on the crystal's structure and ground state.", "The crystal's structure is within 0.1 Å of space group P312.", "In our tests on five chlorides and bromides, the gap in r²SCAN with a U was up to 1.5 eV too narrow. We have tested no fluoride, whose gap may be several eV too narrow.", "r²SCAN+U can choose the wrong magnetic order, or give one to a crystal that really has none.", "With a U, an order of the d orbitals can distort a crystal far more than it really does."], "caution": "The crystal's structure or ground state is in some doubt; see the notes after the results.", "structure": {"cell": {"a": 5.357, "b": 9.316, "c": 5.87, "beta": 90.08}, "sites": [["Fe", "2a", 0, 0, 0], ["In", "2b", 0, 0.6645, 0.5], ["Ga", "2a", 0, 0.3333, 0], ["F", "4c", 0.121, 0.1781, 0.8196], ["F", "4c", 0.1656, 0.47, 0.8154], ["F", "4c", 0.2027, 0.8473, 0.8228]], "relaxed_in": "r²SCAN+U (U = 2.5 eV on Fe)", "starting_structure": "a calculated one from the Alexandria database"}, "values": {"static_permittivity": 13.7, "electronic_permittivity": 2.45, "ionic_permittivity": 11.3, "refractive_index": 1.57, "principal_refractive_indices": [1.562, 1.565, 1.568], "birefringence": 0.006, "reflectance_below_the_gap": 0.049, "electronic_polarisability_Å3_per_formula_unit": 11.4, "static_permittivity_tensor": [[14.6, 0, -1.4], [0, 9.59, 0], [-1.4, 0, 16.9]], "electronic_permittivity_tensor": [[2.44, 0, 0], [0, 2.45, 0], [0, 0, 2.46]], "born_charges_e": [{"site": "Fe", "mean": 2.25, "tensor": [[2.38, 0, -0.06], [0, 2.48, 0], [-0.04, 0, 1.9]]}, {"site": "In", "mean": 1.75, "tensor": [[1.46, 0, 0], [0, 1.51, 0], [0.01, 0, 2.28]]}, {"site": "Ga", "mean": 3.09, "tensor": [[3.19, 0, 0.01], [0, 3.23, 0], [-0.01, 0, 2.84]]}, {"site": "F1", "mean": -1.19, "tensor": [[-1.12, 0.06, 0.52], [0.05, -1.27, -0.05], [0.48, -0.04, -1.17]]}, {"site": "F2", "mean": -1.18, "tensor": [[-1.13, -0.06, -0.21], [-0.09, -1.23, 0.47], [-0.19, 0.46, -1.17]]}, {"site": "F3", "mean": -1.18, "tensor": [[-1.27, 0.04, -0.28], [0, -1.11, -0.43], [-0.26, -0.39, -1.16]]}], "infrared_active_frequencies_cm-1": [33, 53, 56, 76, 112, 116, 124, 156, 179, 200, 216, 260, 272, 275, 329, 342, 348, 360, 370, 414, 447, 475, 478, 510], "permittivity_that_each_adds": [3.28, 1.6, 4.1, 0.16, 0.04, 0.0, 0.01, 0.06, 0.01, 0.16, 0.28, 0.09, 0.03, 0.11, 0.12, 0.01, 0.3, 0.25, 0.32, 0.0, 0.16, 0.08, 0.07, 0.0], "other_optical_frequencies_cm-1": [], "highest_polar_longitudinal_frequency_cm-1": 524}, "ground_state": {"method": "r²SCAN+U", "program": "dft", "energy_above_hull_meV_per_atom": 37, "magnetic_order": "ferromagnetic", "kind_of_order_is_decided_in_this_method": false}, "notes_on_the_results": {"notes": ["Of the 11.3 that the ions add to the mean permittivity, 4.10 comes from the vibration at 56 cm⁻¹ (kinetic energy 66% In and 24% F), 3.28 from that at 33 cm⁻¹ (46% In, 40% F and 12% Ga) and 1.60 from that at 53 cm⁻¹ (67% In and 18% F). The polar vibrations' mean frequency, weighted by what each adds and taken over inverse squares, is 48 cm⁻¹.", "The lowest optical vibration's kinetic energy is 46% In, 40% F and 12% Ga, and the highest one's 100% F.", "For comparison, the crystal was relaxed again and calculated wholly in PBEsol, with a U of 3.5 eV on Fe. Its volume there is 0.7% smaller. Its gap on the k-mesh is then 2.91 eV. That gives a mean electronic permittivity of 2.71 and a static one of 11.4, with the lowest vibration at 48 cm⁻¹. That relaxation, and any run in PBEsol with phonons or Berry phases, count in this record's times, but not in its values.", "The remaining notes are on the crystal's structure and ground state.", "The crystal's relaxation began in space group P312 with 9 atoms in the primitive cell, and didn't keep that symmetry.", "The magnetic order is undecided, since the lowest states are too close to rank with confidence.", "The gap depends on the order: in r²SCAN+U and on the same k-points, another state, with opposed spins and no net moment, has a gap that is 0.06 eV wider."]}, "run_times": {"this_property": ["r²SCAN+U finite-difference Γ-point phonons with their ground state (9 atoms, 60 k-points, spin-polarised): 2.5 min on 16 vCPUs (AMD EPYC).", "r²SCAN+U single point with Berry-phase polarisation, 28 runs (9 atoms, 100 k-points, spin-polarised): 21 to 55 s each on 4 vCPUs (Intel Xeon), summing to 21 min.", "HSE06 single point (9 atoms, 3×3×3 k-mesh, spin-polarised): 2.1 min on 16 vCPUs (AMD EPYC).", "HSE06 DFPT permittivity and Born charges with their ground state (9 atoms, 3×3×3 k-mesh, further k-points of its own for the field's response, spin-polarised): 3.2 min on 16 vCPUs (AMD EPYC).", "PBEsol+U single point, 4 runs (9 atoms, spin-polarised): from 7 s (36 k-points, light settings) to 15 s (60 k-points) on 4 vCPUs (AMD EPYC), summing to 42 s.", "PBEsol+U search for the lowest filling of the orbitals, 2 runs (9 atoms, 3×3×3 k-mesh, spin-polarised, light settings): 9 to 26 s each on 4 vCPUs (AMD EPYC).", "PBEsol+U relaxation (9 atoms, 60 k-points, spin-polarised, 7 steps): 29 s on 4 vCPUs (AMD EPYC).", "PBEsol+U relaxation (9 atoms, 300 k-points, spin-polarised, 2 steps): 15 s on 16 vCPUs (AMD EPYC).", "PBEsol+U single point with band energies (9 atoms, 300 k-points, bands at 117 k-points, spin-polarised): 16 s on 16 vCPUs (AMD EPYC).", "PBEsol+U single point with band energies (9 atoms, 300 k-points, bands at 31 k-points, spin-polarised): 36 s on 4 vCPUs (AMD EPYC).", "PBEsol+U DFPT Γ-point phonons, permittivity and Born charges with their ground state (9 atoms, 60 k-points, 144-point k-mesh for the field's response in a reduced basis, 960-point k-mesh for the sum of the electric susceptibility, spin-polarised): 4.9 min on 16 vCPUs (AMD EPYC).", "Together these used 5.1 vCPU-hours."]}}